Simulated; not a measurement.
{"film": "Ir", "face": "Ir(111)", "precursor": "Ir(acac)3", "co_reactants": ["O2"], "abbreviations": {"Hacac": "acetylacetone (enol), C5H8O2", "acac": "acetylacetonate, C5H7O2"}, "about": "A calculated cycle of thermal atomic layer deposition (ALD), in growth on one face of the film itself, so it says nothing of nucleation on another material. Its values are calculated, and use a measurement only where they say so. The precursor and the process may never have been tried, and volatility wasn't calculated. * marks an adsorbed species, (g) a gas and (s) a solid. Formulas show which atoms are joined, and no multiple bonds.", "caveat": "In rev-vdW-DF2's tests of this slab with Cl, CO and an adatom, a finer k-mesh than the energies' moved an energy of adsorption by up to 0.02 eV (1.0%), a wider cell (where the site was the same) by 0.05 eV (2.3%), and more held layers by 0.06 eV (2.9%), where the percentages are of those energies' mean size.", "series": ["Thermal ALD on Ir(111) with O2, in which the metal's precursor changes", "Thermal ALD on Ir(111) from Ir(acac)3, in which the co-reactant changes", "Thermal ALD from Ir(acac)3 and O2, in which the film or its face changes"], "conditions": "Ir(acac)3 at 10 Pa for 2 s, then O2 at 100 Pa for 10 s, each followed by 5 s in vacuum.", "method": {"slab": "The slab was cut from the crystal at rev-vdW-DF2's lattice (a = 3.859 Å), and is 11.1 Å thick, with its lowest 67% of atoms held.", "dft": "Plane-wave PAW DFT in our DFT code. Each adsorbed fragment and each step was calculated alone on a slab about 11 to 14 Å wide. Learned potentials proposed poses and paths, and rev-vdW-DF2 gave the structures and the adsorbates' harmonic vibrations. r²SCAN+rVV10, optB88-vdW and RPBE are single points on those. optB88-vdW is close kin to rev-vdW-DF2, so their agreement shows little. RPBE has no dispersion, and can leave a molecule unbound on those structures, which acts as a false barrier to its landing, so its kinetics means little for bulky precursors.", "network": "The steps were listed by rule: the loss of each ligand, the scissions of small fragments, chosen transfers of H and of ligands, and the ways to volatile products. A step outside that list may be faster. A metal complex or silane that any of our cycles doses is taken only in the pose in which it lands, even where a step makes it on the face. Some have a form that is lower by 0.2 to about 2 eV, so such a step can be far too slow. A larger ligand breaks down only by the one or two routes that a rough search with the learned potential PET-MAD found easiest, and takes H in one order. That choice matters: for one Ru precursor, adding other cycles' carbon fragments cut the growth 7 to 600 times, and the precursor's own deposition thousands of times.", "rates": "Harmonic transition-state theory, on the adsorbates' own modes less a saddle's lowest, with those under 50 cm⁻¹ raised to that, and ideal gases with their full entropy. There's no tunnelling, and equivalent paths count once. Diffusion and a molecule's landing in its adsorbed state are assumed to have no barrier. An atom joins or leaves a solid, with no barrier, as a bare adatom. On a flat face a lone one usually lies well above the solid, so the last ligand may leave more easily at a real step or island. A metal atom can also do so with one of the face's O, as at a kink, and in a further run with one halogen. Either can give etching, which may or may not be real. Where DFT's layers of a compound film's own elements, or of Al or Zn, gather into islands, atoms also pass straight between those and the solids, which can speed etching as well as growth, though a step's values are a lone adatom's. Other atoms first have to leave theirs.", "simulation": "Our own mean-field rate equations, with 15 sites a nm² and nothing fitted to measurements, ran from the clean face for up to 100 cycles. Residues can go on building up for thousands, so even a growth that isn't marked as still changing may later fall, or stop. By-products never return, one with a metal, Si or B but no C or H leaves no faster than its vapour pressure in that functional allows (where it isn't also a reactant, and the calculated solids and 100 Pa of O2 can make it up; RPBE's is often many powers of ten above the others', and can give false etching), and the face keeps its structure. In a cycle, residues stay on top and block the face, and a solid that their chemical potentials favour is only noted. The precursor was also run by itself, on the steps that all its cycles on this face share, and once more with its metal's carbides, nitrides, oxides and phosphides free to grow and one atomic layer of the film within reach. Any carbon of its own can also become graphite, with no barrier, in a third such run, and in no other. In those three its own O, and its N except on a nitride, are crowded as its other fragments are. No other solid has a surface of its own, so the model can miss the growth of an oxide that ends a real window. The cycles ended sooner only where they repeated exactly, or were very slow to integrate. Any others are marked as still changing if their deposit varied by over 5% plus 0.005 atoms a nm² in the last 30, unless they swing. A swing's mean can depend on the time steps. Bare foreign adatoms that are under 1e-20 a site name no solid, unless the face also holds islands of them, or bare carbon chains.", "crowding": "A fragment's binding weakens as in DFT's layers of it, or of one with the same two or more atoms other than H, and steeply beyond the densest, which a small cell can make too sharp for a large ligand. Any other, and NH3, is raised by the layer's spreading pressure times its van der Waals footprint, and if it's volatile by at most its binding. Any attraction in DFT's layers is left out, unless single atoms gather into islands. A gas with a calculated vapour pressure counts as volatile above 1e-4 Pa, a sharp switch that can itself start or stop the growth. Only this cycle's own layers lend their curves, so another cycle on this face may crowd the same fragment differently. A molecule that may lie on top of the layer takes almost no room, so one that evaporates slowly can pile up past a layer. A metal complex's saddle is raised as its reactants are, and any other by the mean of its two sides. There are no hydrogen bonds between unlike species, so NH3 and H2O are hindered too much. In 5678 of our rev-vdW-DF2 calculations of a fragment or a saddle in a layer of another, made after this rule was chosen, the mean rise was 0.52 eV, and 0.80 eV by this rule, whose mean error was 0.50 eV (77% of the rises' mean size). 40% of those layers were of O, CO, Cl or F, and 75% on pure metals. A full layer can jam, since a step's products need their whole size in it, which can give a false lack of growth. Growth can be very sensitive to those sizes: making one residue 7% smaller cut one cycle's a hundredfold, and giving fragments that differ only in H their own sizes, in place of one, moved some onsets by over 200 K, in several functionals alike. The model also assumes that H crowds only H, that bare metal atoms crowd only each other, that a co-reactant's own O, N, halogen, Si, B, Al or Zn species crowd only each other (but for O beside a halide or oxide precursor), and that all the rest crowd each other. In DFT's layers those groups do crowd each other. The assumption stands in for a real layer's defects and for reactions on top of it, so the groups' amounts can add up to more than a real face holds. One further run has a single group. Where a layer was calculated in two cells, and its lone fragment binds more strongly in the wider one than in the narrower, that gain is left out, as is any smaller repulsion."}, "checks_against_measurements": ["This model missed our pass mark against published processes (70% of each outcome right, and temperatures within 50 K, better than guessing their median and 75% in order). So did an earlier version, whose cases guided its changes. It ran at its own doses, on flat faces, and is fitted to no case, but wasn't built blind to any. Growth counted, self-limited or not, at any temperature that the paper tried, unless one foreign solid stayed favoured. The figures are rev-vdW-DF2's. Its new cases are too few for a pass. Of 6 processes that grew the metal, it grew it in 3, but all of those are just old cases with one more dose. In 6 that grew an oxide or a nitride, it grew no metal, but nothing else either. For 7 precursors, its temperatures of decomposition were a mean 219 K from the published ones (42% of the absolute temperature; +162 K with its sign), or 120 K (23%; +40 K) if their carbon can become graphite, against 85 K for guessing their median. Many of the published ones are only upper bounds, and one is disputed. On the old cases, which are no test of the changes, it grew the metal in 19 of the 24 that did (RPBE in 4, and rev-vdW-DF2 in 2 if every adsorbate crowds every other), and wrongly in 3 of the 11 that didn't. It was off by 78 K (16%; +58 K) in 18 lowest reported temperatures of growth, against 47 K for guessing, and by 267 K (50%; +255 K) in 8 of decomposition, or 126 K (24%; +37 K) with graphite, against 86 K. Temperatures outside 50 to 650 °C count as those ends, and without graphite 9 of the 15 precursors didn't decompose below 650 °C. Most of the processes that grew the metal burn the ligands of Ru, Rh or Ir, and none confirms the model's growth from a chloride, or of a silicide or an aluminide.", "Against the tabulated enthalpies of 26 whole reactions of 12 precursors (halides, carbonyls and RuO₄), for each molecule of precursor, the mean absolute error was 1.57 eV (47% of the mean size) in rev-vdW-DF2, 1.59 (47%) in r²SCAN+rVV10, 1.94 (57%) in optB88-vdW and 1.76 (52%) in RPBE. Every one was too far uphill in every method, so the methods' spread doesn't show this error. VASP repeated three of them in all but RPBE, and was a further 0.05 to 0.36 eV uphill (2% to 13% of the error). In rev-vdW-DF2, 93 differences between them of over 0.3 eV (5.1 on average) were 15% off, and 95% had the right sign. So rev-vdW-DF2 missed our pass mark (0.5 eV and 15%). For 3 that burn two precursors' ligands, the mean absolute error was 5.53 eV (8.9% of the mean size) in rev-vdW-DF2, 4.46 (7.1%) in r²SCAN+rVV10, 5.67 (9.1%) in optB88-vdW and 4.88 (7.8%) in RPBE. So rev-vdW-DF2 missed our pass mark (the same).", "Against 15 barriers of small molecules on Ru, Rh, Ir and NiAl, derived from measurements (three are those of functionals that match molecular beams, one of them RPBE), the mean absolute error was 0.41 eV (46% of the mean size) in rev-vdW-DF2, 0.50 (55%) in r²SCAN+rVV10, 0.35 (39%) in optB88-vdW and 0.16 (18%) in RPBE. On average rev-vdW-DF2 put the 7 from the gas 0.56 eV (77%) too low, the 5 splittings on the surface 0.29 eV (31%) too low and the 3 recombinations 0.28 eV (22%) too high. In rev-vdW-DF2, 29 differences between them of over 0.2 eV (0.87 on average) were 58% off, and 86% had the right sign. So rev-vdW-DF2 missed our pass mark (0.2 eV and 25%, with differences under 50% off and 85% right in sign). RPBE met it. Trends between faces are barely tested. No measured case had a halogen, a precursor or a large ligand, or was on Mo or a silicide.", "Against 9 binding energies of H, O and small molecules on Ru, Rh and Ir, derived from measurements, the mean absolute error was 0.33 eV (29% of the mean size) in rev-vdW-DF2, 0.49 (43%) in r²SCAN+rVV10, 0.33 (29%) in optB88-vdW and 0.29 (25%) in RPBE. In rev-vdW-DF2, all of them were too strong. RPBE's error is mostly that of NH₃ and two alkanes, which it binds too weakly or not at all. In rev-vdW-DF2, 7 differences between them of over 0.2 eV (0.61 on average) were 25% off, and 100% had the right sign. So rev-vdW-DF2 missed our pass mark (0.2 eV and 25%, with differences under 50% off and 85% right in sign). Trends between faces are barely tested. No measured case had a halogen, a precursor or a large ligand, or was on Mo or a compound."], "this_network": {"fragments": 60, "steps": {"with a saddle": 118, "with an estimated top": 4, "left out for want of a value": 1}, "layers": 11, "left_out": ["CH3CH* + O* → CH3C* + OH*"]}, "how_steps_are_given": "Each functional's list is the reaction energy and the barrier (electronic, in eV), and log10 of the rate constant per second at 200, 300 and 400 °C. All are for the bare face, and count from reactants that lie apart, so crowding changes them. A rate is the constant times each reactant's coverage, and a landing's is for one site at its dose's pressure. The bonds and the prefactor are rev-vdW-DF2's, and the prefactor goes with the electronic barrier at 300 °C. The lists of fastest steps rank only scissions, chosen transfers and desorption, and not additions or most other reverse steps, which may be faster.", "cycle": {"simulation": "rev-vdW-DF2's at 275 °C", "outcome": "self-limited growth", "its last cycle's balance for each Ir atom, to two figures, without traces but with side reactions, which an endless supply of gas can make huge": "Ir(acac)3(g) + 15 O2(g) → Ir(s) + 15 CO2(g) + 0.11 CO(g) + 4.5 H2(g) + 6.1 H2O(g)", "route": "One closed route along that cycle's net flows, for one unit of Ir. Others run beside it, so its net reaction needn't be the balance.", "net": {"reaction": "Ir(acac)3(g) + 69/4 O2(g) → Ir(s) + 15 CO2(g) + 21/2 H2O(g)", "electronic energy, and free energy at 200, 300 and 400 °C with each gas at 1 bar, in eV": {"rev-vdW-DF2": [-71.2, -75.68, -76.65, -77.62], "r²SCAN+rVV10": [-70.15, -74.63, -75.6, -76.57], "optB88-vdW": [-70.88, -75.35, -76.32, -77.3], "RPBE": [-71.38, -75.85, -76.82, -77.8]}, "agreement": "The functionals agree on the sign at 300 °C, where they differ by up to 1.22 eV, or 2% of its mean size.", "by_other_methods": {"about": "Enthalpy at 298 K, partly from measurement. The gases and the solid's free atoms are in each method, in Gaussians, with rev-vdW-DF2's vibrations. The atoms condense by their elements' measured enthalpies of sublimation (CRC Handbook, 2000), and a compound forms from its elements in rev-vdW-DF2. It has no spin–orbit coupling, whose lowering of a heavy atom would put deposition further downhill. No rate or simulation uses it. Against the tabulated enthalpies of 12 reductions of gaseous halides and oxides by H₂, the mean absolute error was 0.46 eV (20% of the mean size) in ωB97M-V, 0.55 (23%) in ωB97M(2) and 0.35 (15%) in CCSD(T). So ωB97M-V missed our pass mark (0.5 eV and 15%). On the 26 reactions by which the slabs' methods were checked, the mean absolute error was 0.72 eV (21% of the mean size) in ωB97M-V, 0.85 (25%) in ωB97M(2) and 0.32 (9.4%) in CCSD(T). On the 3 that burn ligands, the mean absolute error was 1.68 eV (2.7% of the mean size) in ωB97M-V, 1.68 (2.7%) in ωB97M(2) and 0.32 (2.1%) in CCSD(T) (on the 1 that gave a value). No scored case had Rh or Ir.", "enthalpy_at_25_°C_eV": {"ωB97M-V": -74.46, "ωB97M(2)": -74.42}}}, "doses": [{"dose": "Ir(acac)3", "sum": "Ir(acac)3(g) + 27/2 O* → Ir(s) + 6 CO2(g) + 15/2 H2O(g) + 6 CH* + 3 C*", "steps": [{"step": "Ir(acac)3(g) → Ir(acac)3*", "rev-vdW-DF2": [-2.22, 0.0, 3.6, 3.5, 3.5], "r²SCAN+rVV10": [-3.06, 0.0, 3.6, 3.5, 3.5], "optB88-vdW": [-2.22, 0.0, 3.6, 3.5, 3.5], "RPBE": [1.53, 1.53, -22.2, -19.4, -17.3]}, {"step": "Ir(acac)3* → Ir(CH3C(O)CC(CH3)O)(acac)2* + H*", "rev-vdW-DF2": [-0.91, 0.5, 9.5, 10.2, 10.7], "r²SCAN+rVV10": [-1.14, 0.5, 9.6, 10.3, 10.8], "optB88-vdW": [-0.9, 0.57, 8.8, 9.6, 10.2], "RPBE": [0.07, 0.55, 9.0, 9.8, 10.4], "bonds_at_the_saddle": "C–H 1.54 Å", "log10_prefactor": 14.6}, {"step": "Ir(CH3C(O)CC(CH3)O)(acac)2* → Ir(acac)2* + CH3C(O)CC(CH3)O*", "rev-vdW-DF2": [-0.49, 0.66, 6.4, 7.6, 8.5], "r²SCAN+rVV10": [-0.49, 0.75, 5.4, 6.8, 7.8], "optB88-vdW": [-0.45, 0.67, 6.3, 7.6, 8.4], "RPBE": [-1.0, 0.49, 8.2, 9.1, 9.8], "bonds_at_the_saddle": "Ir–O 3.27 Å", "log10_prefactor": 13.4}, {"step": "Ir(acac)2* → Ir(CH3C(O)CC(CH3)O)(acac)* + H*", "rev-vdW-DF2": [-0.8, 0.57, 8.1, 8.8, 9.3], "r²SCAN+rVV10": [-0.83, 0.56, 8.3, 8.9, 9.4], "optB88-vdW": [-0.54, 0.87, 5.0, 6.2, 7.1], "RPBE": [-0.56, 1.08, 2.8, 4.4, 5.5], "bonds_at_the_saddle": "C–H 1.50 Å", "log10_prefactor": 13.9}, {"step": "Ir(CH3C(O)CC(CH3)O)(acac)* → Ir(acac)* + CH3C(O)CC(CH3)O*", "rev-vdW-DF2": [0.24, 0.96, 4.0, 5.8, 7.1], "r²SCAN+rVV10": [0.2, 0.96, 4.0, 5.8, 7.1], "optB88-vdW": [0.21, 0.89, 4.7, 6.5, 7.6], "RPBE": [-0.28, 0.7, 6.8, 8.2, 9.1], "bonds_at_the_saddle": "Ir–O 2.69 Å", "log10_prefactor": 14.3}, {"step": "CH3C(O)CC(CH3)O* → CH3C(C)O* + CH3CO*", "times": "3", "rev-vdW-DF2": [-0.19, 0.73, 5.0, 6.3, 7.1], "r²SCAN+rVV10": [-0.17, 0.74, 4.9, 6.2, 7.1], "optB88-vdW": [-0.17, 0.83, 4.0, 5.4, 6.4], "RPBE": [-0.48, 0.88, 3.5, 5.0, 6.0], "bonds_at_the_saddle": "C–C 1.90 Å", "log10_prefactor": 12.7}, {"step": "CH3C(C)O* → CH3CO* + C*", "times": "3", "rev-vdW-DF2": [-0.16, 0.63, 5.1, 6.3, 7.0], "r²SCAN+rVV10": [-0.36, 0.52, 6.3, 7.2, 7.8], "optB88-vdW": [-0.11, 0.71, 4.3, 5.6, 6.5], "RPBE": [0.12, 0.95, 1.7, 3.4, 4.6], "bonds_at_the_saddle": "C–C 1.96 Å", "log10_prefactor": 11.8}, {"step": "Ir(acac)* + O* → IrO(acac)*", "rev-vdW-DF2": [0.09, 0.68, 6.9, 8.2, 9.2], "r²SCAN+rVV10": [0.17, 0.87, 4.8, 6.5, 7.7], "optB88-vdW": [-0.02, 0.58, 7.8, 9.0, 9.9], "RPBE": [-0.37, 0.0, 13.0, 13.1, 13.1], "bonds_at_the_saddle": "Ir–O 2.52 Å", "log10_prefactor": 14.2}, {"step": "IrO(acac)* → IrO* + acac*", "note": "Its top is the highest of several saddles.", "rev-vdW-DF2": [-0.57, 0.53, 7.4, 8.3, 9.0], "r²SCAN+rVV10": [-0.61, 0.53, 7.4, 8.3, 9.0], "optB88-vdW": [-0.43, 0.56, 7.0, 8.0, 8.7], "RPBE": [-0.21, 0.91, 3.4, 5.0, 6.2], "bonds_at_the_saddle": "Ir–O 2.07 Å", "log10_prefactor": 13.0}, {"step": "acac* → CH3C(O)CC(CH3)O* + H*", "rev-vdW-DF2": [-0.39, 0.5, 9.4, 10.2, 10.7], "r²SCAN+rVV10": [-0.48, 0.52, 9.2, 10.0, 10.5], "optB88-vdW": [-0.36, 0.51, 9.2, 10.0, 10.6], "RPBE": [-0.46, 0.32, 11.2, 11.7, 12.0], "bonds_at_the_saddle": "C–H 1.48 Å", "log10_prefactor": 14.5}, {"step": "IrO* → Ir(s) + O*, as at a kink, with no saddle by assumption", "reaction_energy_eV": {"rev-vdW-DF2": -0.83, "r²SCAN+rVV10": -0.92, "optB88-vdW": -0.75, "RPBE": -0.41}}, {"step": "CH3CO* + O* → CH3C(O)O*", "times": "6", "rev-vdW-DF2": [-0.36, 1.0, 1.7, 3.5, 4.8], "r²SCAN+rVV10": [-0.37, 1.04, 1.3, 3.2, 4.6], "optB88-vdW": [-0.38, 1.03, 1.4, 3.3, 4.6], "RPBE": [-0.57, 1.1, 0.6, 2.7, 4.1], "bonds_at_the_saddle": "C–O 1.69 Å", "log10_prefactor": 12.4}, {"step": "CH3C(O)O* → CH2C(O)O* + H*", "times": "6", "rev-vdW-DF2": [0.4, 1.3, -0.1, 2.1, 3.6], "r²SCAN+rVV10": [0.25, 1.21, 0.9, 2.9, 4.3], "optB88-vdW": [0.49, 1.42, -1.4, 1.0, 2.7], "RPBE": [0.81, 1.68, -4.1, -1.3, 0.8], "bonds_at_the_saddle": "C–H 1.44 Å", "log10_prefactor": 13.5}, {"step": "CH2C(O)O* → CHC(O)O* + H*", "times": "6", "rev-vdW-DF2": [0.13, 0.65, 7.8, 8.9, 9.6], "r²SCAN+rVV10": [0.24, 0.77, 6.6, 7.9, 8.8], "optB88-vdW": [0.16, 0.71, 7.3, 8.4, 9.2], "RPBE": [-0.07, 0.45, 10.0, 10.6, 11.1], "bonds_at_the_saddle": "C–H 1.48 Å", "log10_prefactor": 14.6}, {"step": "CHC(O)O* → CO2* + CH*", "times": "6", "rev-vdW-DF2": [-0.68, 0.59, 7.8, 8.8, 9.5], "r²SCAN+rVV10": [-0.68, 0.59, 7.8, 8.8, 9.6], "optB88-vdW": [-0.7, 0.65, 7.2, 8.3, 9.1], "RPBE": [-1.05, 0.65, 7.1, 8.3, 9.1], "bonds_at_the_saddle": "C–C 1.86 Å", "log10_prefactor": 14.0}, {"step": "CO2* → CO2(g)", "times": "6", "rev-vdW-DF2": [0.17, 0.17, 12.3, 12.5, 12.6], "r²SCAN+rVV10": [0.26, 0.26, 11.4, 11.7, 11.9], "optB88-vdW": [0.22, 0.22, 11.8, 12.0, 12.2], "RPBE": [-0.1, 0.0, 13.0, 13.1, 13.1], "log10_prefactor": 14.0}, {"step": "H* + O* → OH*", "times": "15", "rev-vdW-DF2": [0.26, 1.18, 1.0, 3.1, 4.6], "r²SCAN+rVV10": [0.29, 1.33, -0.6, 1.8, 3.5], "optB88-vdW": [0.25, 1.21, 0.7, 2.9, 4.4], "RPBE": [0.2, 1.17, 1.1, 3.2, 4.7], "bonds_at_the_saddle": "O–H 1.43 Å", "log10_prefactor": 13.5}, {"step": "2 OH* → H2O* + O*", "times": "15/2", "rev-vdW-DF2": [-0.49, 0.0, 13.0, 13.1, 13.1], "r²SCAN+rVV10": [-0.47, 0.0, 13.0, 13.1, 13.1], "optB88-vdW": [-0.48, 0.0, 13.0, 13.1, 13.1], "RPBE": [-0.58, 0.0, 13.0, 13.1, 13.1], "bonds_at_the_saddle": "O–H 1.23 Å, H–O 1.20 Å", "log10_prefactor": 13.1}, {"step": "H2O* → H2O(g)", "times": "15/2", "rev-vdW-DF2": [0.53, 0.53, 10.0, 10.8, 11.3], "r²SCAN+rVV10": [0.7, 0.7, 8.2, 9.3, 10.1], "optB88-vdW": [0.52, 0.52, 10.1, 10.9, 11.4], "RPBE": [0.08, 0.08, 13.0, 13.1, 13.1], "log10_prefactor": 15.5}]}, {"dose": "O2", "sum": "69/4 O2(g) + 6 CH* + 3 C* → 9 CO2(g) + 3 H2O(g) + 27/2 O*", "steps": [{"step": "O2(g) → O2*", "times": "69/4", "rev-vdW-DF2": [-1.59, 0.0, 5.2, 5.1, 5.1], "r²SCAN+rVV10": [-1.55, 0.0, 5.2, 5.1, 5.1], "optB88-vdW": [-1.61, 0.0, 5.2, 5.1, 5.1], "RPBE": [-0.87, 0.0, 5.2, 5.1, 5.1]}, {"step": "O2* → 2 O*", "times": "69/4", "rev-vdW-DF2": [-2.37, 0.13, 11.9, 12.1, 12.3], "r²SCAN+rVV10": [-2.57, 0.22, 10.9, 11.3, 11.6], "optB88-vdW": [-2.37, 0.1, 12.2, 12.4, 12.5], "RPBE": [-2.16, 0.13, 11.8, 12.1, 12.2], "bonds_at_the_saddle": "O–O 1.68 Å", "log10_prefactor": 13.2}, {"step": "CH* + O* → HCO*", "times": "6", "rev-vdW-DF2": [0.29, 1.7, -4.9, -1.7, 0.5], "r²SCAN+rVV10": [0.35, 1.84, -6.3, -2.9, -0.5], "optB88-vdW": [0.21, 1.69, -4.7, -1.6, 0.6], "RPBE": [0.12, 1.67, -4.5, -1.4, 0.8], "bonds_at_the_saddle": "C–O 1.88 Å", "log10_prefactor": 13.2}, {"step": "HCO* → CO* + H*", "times": "6", "rev-vdW-DF2": [-1.07, 0.51, 8.8, 9.6, 10.2], "r²SCAN+rVV10": [-1.16, 0.61, 7.7, 8.8, 9.5], "optB88-vdW": [-1.07, 0.5, 8.9, 9.7, 10.3], "RPBE": [-1.24, 0.36, 10.4, 10.9, 11.3], "bonds_at_the_saddle": "C–H 1.18 Å", "log10_prefactor": 14.1}, {"step": "C* + O* → CO*", "times": "3", "rev-vdW-DF2": [-1.25, 1.87, -6.5, -3.0, -0.6], "r²SCAN+rVV10": [-1.18, 2.06, -8.5, -4.7, -2.0], "optB88-vdW": [-1.36, 1.87, -6.5, -3.0, -0.6], "RPBE": [-1.66, 1.83, -6.0, -2.6, -0.3], "bonds_at_the_saddle": "C–O 1.82 Å", "log10_prefactor": 13.4}, {"step": "CO* + O* → CO2*", "times": "9", "rev-vdW-DF2": [0.8, 1.28, -0.9, 1.5, 3.2], "r²SCAN+rVV10": [0.99, 1.42, -2.3, 0.4, 2.2], "optB88-vdW": [0.75, 1.3, -1.0, 1.4, 3.0], "RPBE": [0.36, 1.35, -1.5, 1.0, 2.7], "bonds_at_the_saddle": "O–C 1.76 Å", "log10_prefactor": 12.8}, {"step": "CO2* → CO2(g)", "times": "9", "values": "as above"}, {"step": "H* + O* → OH*", "times": "6", "values": "as above"}, {"step": "2 OH* → H2O* + O*", "times": "3", "values": "as above"}, {"step": "H2O* → H2O(g)", "times": "3", "values": "as above"}]}]}, "competing_reactions": {"fastest_steps_of_each_reactant_and_ligand": {"Ir(acac)3*": [{"step": "Ir(acac)3* → Ir(CH3C(O)CC(CH3)O)(acac)2* + H*", "values": "as above"}, {"step": "Ir(acac)3* → Ir(acac)3(g)", "rev-vdW-DF2": [2.22, 2.22, -1.2, 3.0, 5.9], "r²SCAN+rVV10": [3.06, 3.06, -10.1, -4.4, -0.3], "optB88-vdW": [2.22, 2.22, -1.2, 3.0, 5.9], "RPBE": [-1.53, 0.0, 13.0, 13.1, 13.1], "log10_prefactor": 22.5}, {"step": "Ir(acac)3* + O* → Ir(CH3C(O)CC(CH3)O)(acac)2* + OH*", "rev-vdW-DF2": [-0.65, 1.43, -0.5, 2.1, 3.8], "r²SCAN+rVV10": [-0.84, 1.59, -2.2, 0.6, 2.6], "optB88-vdW": [-0.65, 1.37, 0.1, 2.5, 4.2], "RPBE": [0.27, 1.17, 2.3, 4.3, 5.7], "bonds_at_the_saddle": "C–H 1.41 Å, H–O 1.22 Å", "log10_prefactor": 14.6}], "O2*": [{"step": "O2* → 2 O*", "values": "as above"}, {"step": "O2* → O2(g)", "rev-vdW-DF2": [1.59, 1.59, 0.3, 3.2, 5.1], "r²SCAN+rVV10": [1.55, 1.55, 0.8, 3.6, 5.5], "optB88-vdW": [1.61, 1.61, 0.2, 3.0, 5.0], "RPBE": [0.87, 0.87, 8.0, 9.5, 10.5], "log10_prefactor": 17.2}], "acac*": [{"step": "acac* → CH3C(O)CC(CH3)O* + H*", "values": "as above"}, {"step": "acac* → CH3C(CH)O* + CH3CO*", "rev-vdW-DF2": [-0.71, 0.39, 9.1, 9.8, 10.3], "r²SCAN+rVV10": [-0.8, 0.41, 9.0, 9.7, 10.2], "optB88-vdW": [-0.7, 0.37, 9.3, 10.0, 10.4], "RPBE": [-0.94, 0.36, 9.5, 10.1, 10.6], "bonds_at_the_saddle": "C–C 2.10 Å", "log10_prefactor": 13.2}, {"step": "acac* + O* → CH3C(O)CC(CH3)O* + OH*", "rev-vdW-DF2": [-0.13, 0.83, 5.7, 7.0, 8.0], "r²SCAN+rVV10": [-0.19, 0.88, 5.2, 6.6, 7.7], "optB88-vdW": [-0.11, 0.83, 5.6, 7.0, 8.0], "RPBE": [-0.26, 0.64, 7.7, 8.8, 9.5], "bonds_at_the_saddle": "C–H 1.28 Å, H–O 1.40 Å", "log10_prefactor": 14.4}]}, "the_precursor_alone": {"about": "One dose and purge of the precursor on the clean face at 400 °C, in rev-vdW-DF2's simulation.", "gases_given_off_less_taken_up_per_nm2": {"H2(g)": 4.9, "CO(g)": 2.9, "Ir(acac)3(g)": -0.48}, "left_on_each_nm2": {"C*": 4.0, "CH*": 0.16}, "one_of_its_routes": "Ir(acac)3(g) → Ir(s) + 6 CO(g) + 21/2 H2(g) + 9 C*", "steps": [{"step": "Ir(acac)3(g) → Ir(acac)3*", "values": "as above"}, {"step": "Ir(acac)3* → Ir(CH3C(O)CC(CH3)O)(acac)2* + H*", "values": "as above"}, {"step": "Ir(CH3C(O)CC(CH3)O)(acac)2* → Ir(acac)2* + CH3C(O)CC(CH3)O*", "values": "as above"}, {"step": "Ir(acac)2* → Ir(CH3C(O)CC(CH3)O)(acac)* + H*", "values": "as above"}, {"step": "Ir(CH3C(O)CC(CH3)O)(acac)* → Ir(acac)* + CH3C(O)CC(CH3)O*", "values": "as above"}, {"step": "Ir(acac)* → Ir(CH3C(O)CC(CH3)O)* + H*", "rev-vdW-DF2": [-0.18, 0.9, 5.1, 6.5, 7.6], "r²SCAN+rVV10": [-0.25, 0.91, 4.9, 6.4, 7.5], "optB88-vdW": [-0.1, 0.95, 4.4, 6.0, 7.2], "RPBE": [0.08, 1.09, 3.0, 4.9, 6.1], "bonds_at_the_saddle": "C–H 1.50 Å", "log10_prefactor": 14.4}, {"step": "Ir(CH3C(O)CC(CH3)O)* → Ir* + CH3C(O)CC(CH3)O*", "rev-vdW-DF2": [0.32, 0.93, 3.7, 5.5, 6.7], "r²SCAN+rVV10": [0.33, 0.97, 3.3, 5.1, 6.4], "optB88-vdW": [0.27, 0.83, 4.8, 6.3, 7.4], "RPBE": [0.18, 0.78, 5.3, 6.7, 7.8], "bonds_at_the_saddle": "Ir–O 2.68 Å", "log10_prefactor": 13.6}, {"step": "CH3C(O)CC(CH3)O* → CH3C(C)O* + CH3CO*", "times": "3", "values": "as above"}, {"step": "CH3C(C)O* → CH3CO* + C*", "times": "3", "values": "as above"}, {"step": "CH3CO* → CH2CO* + H*", "times": "6", "rev-vdW-DF2": [0.23, 0.95, 3.2, 4.7, 5.8], "r²SCAN+rVV10": [0.11, 0.88, 3.9, 5.4, 6.4], "optB88-vdW": [0.33, 1.08, 1.8, 3.5, 4.8], "RPBE": [0.49, 1.19, 0.6, 2.6, 4.0], "bonds_at_the_saddle": "C–H 1.48 Å", "log10_prefactor": 13.1}, {"step": "CH2CO* → CHCO* + H*", "times": "6", "rev-vdW-DF2": [-0.23, 0.38, 10.8, 11.3, 11.7], "r²SCAN+rVV10": [-0.17, 0.45, 10.1, 10.7, 11.2], "optB88-vdW": [-0.22, 0.42, 10.3, 10.9, 11.4], "RPBE": [-0.35, 0.26, 12.1, 12.4, 12.6], "bonds_at_the_saddle": "C–H 1.43 Å", "log10_prefactor": 14.7}, {"step": "CHCO* → CO* + CH*", "times": "6", "rev-vdW-DF2": [-1.31, 0.41, 9.4, 10.1, 10.6], "r²SCAN+rVV10": [-1.49, 0.37, 9.9, 10.5, 10.9], "optB88-vdW": [-1.3, 0.44, 9.2, 9.9, 10.4], "RPBE": [-1.37, 0.39, 9.6, 10.3, 10.8], "bonds_at_the_saddle": "C–C 1.66 Å", "log10_prefactor": 13.7}, {"step": "CO* → CO(g)", "times": "6", "rev-vdW-DF2": [2.18, 2.18, -6.5, -2.7, 0.0], "r²SCAN+rVV10": [2.43, 2.43, -9.2, -4.8, -1.8], "optB88-vdW": [2.13, 2.13, -6.0, -2.3, 0.4], "RPBE": [1.8, 1.8, -2.5, 0.7, 2.9], "log10_prefactor": 16.5}, {"step": "CH* → C* + H*", "times": "6", "rev-vdW-DF2": [0.47, 1.1, 2.6, 4.5, 5.8], "r²SCAN+rVV10": [0.37, 1.05, 3.2, 4.9, 6.2], "optB88-vdW": [0.5, 1.17, 1.9, 3.9, 5.3], "RPBE": [0.54, 1.17, 1.9, 3.9, 5.3], "bonds_at_the_saddle": "C–H 1.53 Å", "log10_prefactor": 14.2}, {"step": "2 H* → H2*", "times": "21/2", "rev-vdW-DF2": [0.96, 1.01, 4.0, 6.0, 7.3], "r²SCAN+rVV10": [1.18, 1.19, 2.2, 4.4, 6.0], "optB88-vdW": [0.88, 0.95, 4.7, 6.5, 7.8], "RPBE": [0.77, 0.93, 4.9, 6.7, 7.9], "bonds_at_the_saddle": "H–H 0.76 Å", "log10_prefactor": 14.9}, {"step": "H2* → H2(g)", "times": "21/2", "rev-vdW-DF2": [0.05, 0.05, 11.1, 11.0, 11.0], "r²SCAN+rVV10": [0.06, 0.06, 11.0, 10.9, 10.9], "optB88-vdW": [0.06, 0.06, 11.0, 10.9, 10.9], "RPBE": [-0.02, 0.0, 11.8, 11.6, 11.5], "log10_prefactor": 11.4}, {"step": "Ir* → Ir(s)", "reaction_energy_eV": {"rev-vdW-DF2": -1.83, "r²SCAN+rVV10": -1.93, "optB88-vdW": -1.73, "RPBE": -1.72}}]}, "by_thermodynamics": {"about": "Each reactant's most favourable overall reaction by itself or with the film, whatever its rate, among the calculated solids and this network's gases, by rev-vdW-DF2's free energy at 300 °C.", "Ir(acac)3": {"reaction": "Ir(acac)3(g) → Ir(s) + 27/4 C(s) + 3 CO2(g) + 21/4 CH4(g)", "electronic energy, and free energy at 200, 300 and 400 °C with each gas at 1 bar, in eV": {"rev-vdW-DF2": [-4.68, -9.81, -10.78, -11.72], "r²SCAN+rVV10": [-4.52, -9.65, -10.61, -11.55], "optB88-vdW": [-4.56, -9.69, -10.65, -11.59], "RPBE": [-5.51, -10.64, -11.61, -12.55]}, "agreement": "The functionals agree on the sign at 300 °C, where they differ by up to 1.00 eV, or 9% of its mean size."}, "O2": {"reaction": "Ir(s) + O2(g) → IrO2(s)", "electronic energy, and free energy at 200, 300 and 400 °C with each gas at 1 bar, in eV": {"rev-vdW-DF2": [-2.81, -1.81, -1.61, -1.41], "r²SCAN+rVV10": [-2.98, -1.98, -1.78, -1.58], "optB88-vdW": [-3.06, -2.06, -1.87, -1.67], "RPBE": [-1.8, -0.8, -0.61, -0.41]}, "agreement": "The functionals agree on the sign at 300 °C, where they differ by up to 1.26 eV, or 86% of its mean size."}}, "decomposition_in_the_gas": {"method": "Single points in Gaussian bases in our DFT code, on PBE0-D3(BJ) structures, for the single steps that a search with the learned potential OrbMol-v2 found likeliest. Saddles have transition-state theory's rates, and bonds that break without one a ceiling, from rejoining at every collision. The rates are for 10 Pa of the vapour in 100 Pa of N2, and are forward ones alone, so less is lost where the products rejoin. Surfaces, chains and routes of several steps aren't counted, and can be far faster. Against 5 measured rates of silanes' and aluminium alkyls' eliminations at high pressure, the rates were off by a mean factor of 18.1 in ωB97M-V, 19.8 in PBE0-D3(BJ) and 86.0 in r²SCAN-D4. As free-energy barriers, in ωB97M-V, 8 differences between them of over 0.2 eV (0.68 on average) were 29% off, and 100% had the right sign. So ωB97M-V missed our pass mark (tenfold, with differences under 50% off and 85% right in sign). No transition metal's rate was checked, nor the slowing at low pressure. These rates aren't in the simulation.", "Ir(acac)3": {"fastest_at_400_°C": "Ir(acac)3 → Ir(acac)2 + acac", "log10 of a ceiling on the calculated channels' forward rate per second at 200, 300 and 400 °C": {"ωB97M-V": [-12.3, -6.2, -2.0], "PBE0-D3(BJ)": [-11.5, -5.6, -1.4], "r²SCAN-D4": [-12.6, -6.5, -2.2], "ωB97M(2)": [-14.3, -7.9, -3.4]}}, "O2": {"fastest_at_400_°C": "O2 → 2 O", "log10 of a ceiling on the calculated channels' forward rate per second at 200, 300 and 400 °C": {"ωB97M-V": [-48.3, -38.7, -32.0], "PBE0-D3(BJ)": [-49.1, -39.4, -32.5], "r²SCAN-D4": [-51.4, -41.2, -34.1], "ωB97M(2)": [-47.9, -38.4, -31.7], "CCSD(T)": [-45.8, -36.6, -30.2]}}}}, "simulated_growth": {"about": "Simulated every 25 °C. Growth is the metal's atoms a nm² in the last cycle, and counts from 0.15. It's unlimited, as in chemical vapour deposition, if it's over 30 or if a dose of the precursor by itself still deposits over a quarter as much after 200 to 1,900 s of it, on the shared steps, which lack any traps or routes that this cycle's add. That deposit may then still be changing, by tenfold or more. What one reactant deposits otherwise is named at about that share, and etching is a net loss of the metal. Such rates assume an endless supply of gas. Self-limited growth needn't be saturated, since the cycle may clear the residues that stop a reactant by itself. A window is where growth is self-limited, the metal's share of the deposit is within 9 at.% of the film's, the precursor doesn't go on depositing with its residues, and no foreign solid is named. One is named only if it's favoured at the end of every dose (in unlimited growth, of the precursor's), among the elements and the incomplete set of compounds, nearly all binary, that were calculated. The face also has to hold over one atom a nm² of each of its foreign elements, even if only in whole ligands, so a solid may be favoured within a window too. Of several, the one that gains most for each of its atoms is named, though another may be more stable. All four functionals put every checked deposition from a halide, a carbonyl or RuO4 too far uphill, by about half of its enthalpy's mean size, so a lack of growth, or etching, may be false even where they agree.", "doubt": "The precursor's carbon has no sink in the model's main runs, so any that stays shuts the face, and limits the growth by assumption. A lack of deposition by the precursor alone, or a window's upper end, is therefore no sign that it's stable. In the other limit, if its carbon can also become graphite with no barrier, which may be too easy, the precursor alone first goes on depositing at 225 °C in rev-vdW-DF2. Only bare C atoms and chains become graphite, so any other fragments can jam the face, and delay that by over 100 K. IrO2 or IrO3 leaves as fast as its vapour pressure in the model allows at 325 to 650 °C in rev-vdW-DF2; 500 to 650 °C in r²SCAN+rVV10; 325 to 650 °C in optB88-vdW. That rate is an upper bound, and the pressure can be several powers of ten off, so any etching, onset or end of growth there is unsure. Up to 400 °C the film is etched as IrO3 in only some functionals (375 to 400 °C in rev-vdW-DF2; 400 °C in optB88-vdW; 50 to 400 °C in RPBE), so that may be their error. At 50 °C that gas's vapour pressure is about 1e-21 Pa in rev-vdW-DF2, 1e-30 Pa in r²SCAN+rVV10, 1e-22 Pa in optB88-vdW and 1e2 Pa in RPBE. Whether rev-vdW-DF2 has a window rests on which adsorbates are assumed to crowd each other.", "rev-vdW-DF2": {"outcomes": {"50 to 100 °C": "no growth of Ir, with solid C favoured", "125 °C": "no growth of Ir, with solid IrO2 favoured", "150 to 175 °C": "self-limited growth, with solid C favoured", "200 to 325 °C": "self-limited growth", "350 °C": "no growth of Ir", "375 to 650 °C": "etching"}, "°C": [100, 150, 200, 250, 300, 350, 400], "Ir in a cycle": [0, 0.26, 0.94, 0.86, 0.73, 0.11, -6.3], "Ir from the precursor alone, with no sink for its carbon": [0, 0, 0, 0, 0, 0, 0], "Ir from the precursor alone, if its residues can form solids, and its carbon graphite, with no barrier": [0, 0, 0.04, 0.46, 3.3, 21, 100], "C left in broken ligands by its first dose": [14, 13, 11, 7.3, 5.6, 4.8, 4.3], "at_125_°C_where_the_cycles_give_no_growth": {"left_on_each_nm2": {"O*": 10, "CH3C(O)O*": 6.1}, "most_limiting_step": "CH3C(O)O* → CH2C(O)O* + H*, in the dose and purge of O2. Its barrier on the bare face is 1.30 eV. Made ten times faster both ways, it raises the growth a few cycles later from 0.046 to 0.32, the most of 32 tried that pile up no residue. Over the last 20 of 200 more cycles the mean growth is 0.32 with that haste, and 0.046 without."}}, "r²SCAN+rVV10": {"outcomes": {"50 to 125 °C": "no growth of Ir, with solid C favoured", "150 to 225 °C": "self-limited growth, with solid C favoured", "250 to 525 °C": "self-limited growth", "550 °C": "no growth of Ir", "575 to 650 °C": "etching"}, "°C": [100, 150, 200, 250, 300, 350, 400], "Ir in a cycle": [0.0054, 0.62, 0.81, 0.91, 0.96, 0.99, 0.9], "Ir from the precursor alone, with no sink for its carbon": [0, 0, 0, 0, 0, 0, 0], "Ir from the precursor alone, if its residues can form solids, and its carbon graphite, with no barrier": [0, 0, 0.011, 0.15, 1.3, 10, 66], "C left in broken ligands by its first dose": [14, 14, 11, 8.3, 7.1, 7.4, 6.6], "at_125_°C_where_the_cycles_give_no_growth": {"left_on_each_nm2": {"O*": 9.2, "CH3C(O)O*": 4.5, "CH*": 1.6, "H*": 0.066}, "most_limiting_step": "CH3C(O)O* → CH2C(O)O* + H*, in the dose and purge of O2. Its barrier on the bare face is 1.21 eV. Made ten times faster both ways, it raises the growth a few cycles later from 0.11 to 0.38, the most of 31 tried that pile up no residue. Over the last 20 of 200 more cycles the mean growth is 0.38 with that haste, and 0.11 without."}}, "optB88-vdW": {"outcomes": {"50 to 125 °C": "no growth of Ir, with solid C favoured", "150 to 175 °C": "no growth of Ir, with solid IrO2 favoured", "200 to 225 °C": "self-limited growth, with solid C favoured", "250 to 350 °C": "self-limited growth", "375 °C": "no growth of Ir", "400 to 650 °C": "etching"}, "°C": [100, 150, 200, 250, 300, 350, 400], "Ir in a cycle": [0, 0.012, 0.4, 0.85, 0.82, 0.57, -1.4], "Ir from the precursor alone, with no sink for its carbon": [0, 0, 0, 0, 0, 0, 0], "Ir from the precursor alone, if its residues can form solids, and its carbon graphite, with no barrier": [0, 0, 0.055, 0.58, 4.2, 26, 120], "C left in broken ligands by its first dose": [14, 13, 12, 9.1, 7.1, 5.4, 4.2], "at_175_°C_where_the_cycles_give_no_growth": {"left_on_each_nm2": {"O*": 9.8, "CH3C(O)O*": 5.8, "IrO3*": 0.15}, "most_limiting_step": "CH3C(O)O* → CH2C(O)O* + H*, in the dose and purge of O2. Its barrier on the bare face is 1.42 eV. Made ten times faster both ways, it raises the growth a few cycles later from 0.1 to 0.55, the most of 34 tried that pile up no residue. Over the last 20 of 200 more cycles the mean growth is 0.55 with that haste, and 0.1 without."}}, "RPBE": {"outcomes": {"50 to 650 °C": "etching"}, "°C": [100, 150, 200, 250, 300, 350, 400], "Ir in a cycle": [-40, -280, -1300, -4600, -12000, -26000, -49000], "Ir from the precursor alone, with no sink for its carbon": [0, 0, 0, 0, 0, 0, 0], "Ir from the precursor alone, if its residues can form solids, and its carbon graphite, with no barrier": [0, 0, 0, 0, 0, 0, 0], "C left in broken ligands by its first dose": [0, 0, 0, 0, 0, 0, 0]}, "rev-vdW-DF2, if every adsorbate crowds every other": {"50 to 225 °C": "no growth of Ir, with solid C favoured", "250 to 300 °C": "no growth of Ir, with solid IrO2 favoured", "325 to 350 °C": "etching, with solid IrO2 favoured", "375 to 650 °C": "etching"}}, "one_simulated_cycle": {"about": "Cycle 3 of rev-vdW-DF2's simulation at 275 °C, on each nm². Only the largest amounts are given.", "doses": [{"dose": "Ir(acac)3", "gases_given_off_less_taken_up": {"CO2(g)": 5.9, "H2(g)": 3.5, "H2O(g)": 2.5, "Ir(acac)3(g)": -0.79, "CO(g)": 0.085}, "left_after_its_purge": {"CH*": 4.5, "C*": 1.3, "O*": 0.57}}, {"dose": "O2", "gases_given_off_less_taken_up": {"O2(g)": -12, "CO2(g)": 5.8, "H2O(g)": 2.2, "H2(g)": 0.0076}, "left_after_its_purge": {"O*": 10}}]}, "simulated_window_up_to_400_°C": {"rev-vdW-DF2": "200 to 325 °C", "r²SCAN+rVV10": "250 to 400 °C", "optB88-vdW": "250 to 350 °C", "RPBE": "none", "agreement": "The functionals disagree on whether there is one.", "rev-vdW-DF2, if every adsorbate crowds every other": "none", "rev-vdW-DF2, if the steps whose tops weren't found have no barrier": "200 to 325 °C", "what the precursor's own deposition leaves of each window if its carbon can also become graphite with no barrier": {"rev-vdW-DF2": "200 to 225 °C", "r²SCAN+rVV10": "250 °C", "optB88-vdW": "none"}, "caveat": "Within rev-vdW-DF2's window, a long dose of the precursor by itself favours solid C. It might go on decomposing on that solid, which the model can't show, so a real window may end far lower.", "solids_within_a_cycle": "At 275 °C rev-vdW-DF2 favours solid C after Ir(acac)3, by 0.81 eV an atom; and IrO2 after O2, by 0.44 eV an atom. The model keeps such atoms on top, for another dose to remove, so a real film may be less pure, or that solid.", "self-limited growth, without the window's other conditions": {"rev-vdW-DF2": "150 to 325 °C", "r²SCAN+rVV10": "150 to 400 °C", "optB88-vdW": "200 to 350 °C", "RPBE": "none"}}}